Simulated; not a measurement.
{"property": "capture of carriers at a defect's level", "host": "monoclinic HfO₂", "formula": "HfO2", "space_group": "P2_1/c", "defect": "F on a site of O next to F on a site of O", "symbol": "F_O–F_O", "level": "(+1/0)", "lies_on": "site 2 of O's 2 kinds (3 Hf at a mean 2.08 Å in the crystal) and site 2 of O's 2 kinds (3 Hf at a mean 2.08 Å in the crystal)", "method": "Every value is calculated by DFT, and not measured, in our plane-wave PAW DFT code. Each is under its method's name: the screened hybrid HSE06; DD-r²SCAN, which is r²SCAN with a share of 1/ε∞ = 0.22 of unscreened exact exchange; the middle-range hybrid HISS; or plain r²SCAN, whose gap is too narrow. The cell has 144 sites, on r²SCAN's lattice, with one mean-value k-point and smooth cutoffs centred on 510 eV (HSE06 and HISS) and 570 eV (DD-r²SCAN and r²SCAN). Each charge's start came from a search of many sites, shapes and spins in r²SCAN and HSE06, on an earlier build. HSE06 relaxed those starts. To find two states that a downhill path joins, one charge's structure is then given the other charge and relaxed. Each method relaxed both states at those spins, and followed each along the line through the minima, with closed shells kept unpolarised. Lower electronic states were searched for at both minima's structures, and not at the other points. The points take a looser SCF tolerance than the default, which moved a test's energy by under 0.2 meV. Where the carrier leaves its orbital on the defect, the difference of the two curves is extended as a straight line. Levels have Kumagai and Oba's correction (Phys. Rev. B 89, 195205), and count from that method's own band edges. The ions beyond the cell are added, as a second vibration that a point charge displaces, to the relaxation energies, Huang–Rhys factors, light, barriers and cross-sections. Cross-sections follow Alkauskas, Yan and Van de Walle (Phys. Rev. B 90, 075202), on each method's anharmonic curves. All take HSE06's electron–phonon coupling with the bands within 26 meV of the edge, uncorrected for the cell's charge, and a point charge's Sommerfeld factor at HSE06's harmonic mean mass. That analysis is by our own code. There is no spin–orbit coupling, dispersion term, vibrational entropy or narrowing of the gap by vibrations.", "lab_check": {"result": "This kind missed most of the marks that were set before it was compared with measurements. Only its levels passed. The figures are HSE06's, mostly for Si, Ge and GaN, and no gate oxide or silicon nitride was checked.", "levels": "Passed in HSE06 and DD-r²SCAN, and missed in the other two. 55 of 57 were found, and missed by 0.13 eV on average (10% of the gap), and by up to 0.67. DD-r²SCAN's missed by 0.13, HISS's by 0.18 and r²SCAN's by 0.28. Differences within a host missed by 0.14 eV, which is 90% of their mean size, though those over 0.2 eV had the right sign in 93% of pairs. The only three in oxides (Ga₂O₃ and ZnO) were all about 0.4 eV too shallow (34 to 71% of their depth). HSE06's gaps of GaN and AlN are 8% too narrow, and the other hybrids' 5 to 16% too wide. Oxides' gaps may be further off.", "relaxation_energies": "Missed. 20 were too large by 0.17 eV on average (53% of the measured mean), as an offset and not a factor, and the other hybrids' were larger still. In GaN about 0.07 eV of that comes from how the measured ones are defined. Changes within a host were good to 28%, and those over 0.1 eV had the right sign in 96% of pairs. Ten phonon energies were 37% too low, largely as they leave out the ions beyond the cell.", "light": "Missed. All 16 energies were too low, by 0.45 eV on average (17%; DD-r²SCAN's missed by 12% and HISS's by 11%) and by up to 1.3 in ZnO, though changes over 0.2 eV within a host all had the right sign. Ten widths in GaN were within 11% on average, but their order was unreliable.", "cross_sections": "Missed badly. 30 of 44 got a value. The 16 that release under three times their relaxation energy were off by a median factor of 10, and by up to 10⁵. The other 14 were off by a median factor of about 6,000, and by up to 10¹⁰ or more, nearly all too low, as were all 7 at attractive centres.", "barriers": "Missed. The cross-sections' own had a value for only 11, which missed by 0.02 eV on average, or as much as their size. Of the 16 classical barriers on the curves, 8 were under 0.1 eV, and the rest were 0.12 to 2.3 eV. So a high barrier or a small cross-section here doesn't show that the real capture is slow."}, "known_error": "A random sample, of 69 levels of 25 defects, was repeated in HSE06 in a cell about twice as large, at one k-point. In gaps over 2 eV the levels moved by 0.3% of the gap on average, the relaxation energies by 1.5% of their mean and the barriers by 5% of theirs. In narrower gaps those were 1.3%, 7% and 27%, the last mostly in a few cases. Cross-sections typically moved under twofold, but at worst by over 10⁵ (in Ge). By the later, fuller set of those repeats, about one in nine distances between the minima, and one in seven Huang–Rhys factors, moved by 10% or more. Searching 26 crossings in all coordinates changed their barriers by about 20% of their mean, and lowered 5 by over 0.1 eV. In a small cell, VASP's HSE06 repeated 172 sums of the two relaxation energies to 0.3% of their mean in the wider gaps, and to 0.5% in the narrower. In one more it ended in another electronic state, and was 55% higher. A barrier that rests on an extended curve is rough. Searching 61 defects again, with three times the random moves, found a lower state at 7 of their 183 stable charges (4%).", "definitions": "Q is the mass-weighted distance along the straight line from the higher charge's minimum (x = 0) to the lower's (x = 1). A charge's relaxation energy is its energy at the other's structure above its own minimum. Its phonon energy is from the cell's curvature along Q about that minimum, and its Huang–Rhys factor counts the phonons in its relaxation. A barrier on the curves is the least classical energy at which the two states meet, with the carrier at its band's edge. Tunnelling or a crossing off the line can make a real activation energy far lower, and a repulsive centre's field adds to it. Marcus's is (released − λ)²/4λ, for the mean relaxation energy λ, where the two are within twofold. A capture is inverted if it releases more than the final charge's relaxation energy. Light's energies are vertical ones, between the level and that band's edge. They're given where they lie in the gap and both charges keep the carrier on the defect, and don't show that it glows. A width is at half height, for a Gaussian. It takes one vibration along the line for all those in the cell, and so is narrower than they would give wherever soft and stiff ones both take part. A cross-section is for direct capture by many phonons alone, into one final structure, and is the coefficient over √(3kT/m), with the density-of-states mass. It leaves out capture through excited or hydrogen-like states, other vibrations, Auger capture and light, so a real one can be far larger. The carrier is taken to be in its band, though many oxides trap holes by themselves. A host's atom between the sites, with an empty site beside it, has sometimes just swung aside by about 1 Å, with its bonds whole. A small v is a vacancy.", "notes_with_values_in_HSE06_unless_they_name_another_method": ["In this host HSE06 traps a hole with no defect, about 0.11 eV from its band's edge. So a defect binds one only by as much as its level is deeper than that.", "Some of these results are doubtful; see the notes after them."], "band_gap_eV": {"HSE06": 5.72, "DD-r²SCAN": 6.58, "HISS": 6.58, "r²SCAN": 4.59}, "level_above_valence_band_eV": {"HSE06": 5.47, "DD-r²SCAN": 6.01, "HISS": 6.24}, "distance_between_the_minima_u½Å": {"HSE06": 2.21, "DD-r²SCAN": 2.29, "HISS": 2.42}, "longest_move_of_an_atom_Å": {"HSE06": 0.13, "DD-r²SCAN": 0.13, "HISS": 0.13}, "part_of_each_relaxation_energy_from_ions_beyond_the_cell_eV": 0.28, "states": [{"charge": 1, "net_spin_μB": 1, "structure_in_HSE06": "One F lies on a 3-fold site of O, with 3 Hf at 2.16 to 2.34 Å, 4 O at 2.49 to 2.75 Å and 1 F at 2.67 Å. One F lies on a 3-fold site of O, with 3 Hf at 2.18 to 2.27 Å, 5 O at 2.47 to 2.77 Å and 1 F at 2.67 Å. Those two atoms are 2.67 Å apart.", "relaxation_energy_eV": {"HSE06": 0.77, "DD-r²SCAN": 0.83, "HISS": 0.89}, "phonon_energy_meV": {"HSE06": 27, "DD-r²SCAN": 28, "HISS": 28}, "Huang_Rhys_factor": {"HSE06": 22.0, "DD-r²SCAN": 23.0, "HISS": 25.0}}, {"charge": 0, "net_spin_μB": 0, "structure_in_HSE06": "One F lies on a 3-fold site of O, with 3 Hf at 2.16 to 2.33 Å, 4 O at 2.49 to 2.74 Å and 1 F at 2.67 Å. One F lies on a 3-fold site of O, with 3 Hf at 2.16 to 2.26 Å, 5 O at 2.47 to 2.77 Å and 1 F at 2.67 Å. Those two atoms are 2.67 Å apart.", "relaxation_energy_eV": {"HSE06": 0.52, "DD-r²SCAN": 0.6, "HISS": 0.63}, "phonon_energy_meV": {"HSE06": 26, "DD-r²SCAN": 27, "HISS": 27}, "Huang_Rhys_factor": {"HSE06": 13.0, "DD-r²SCAN": 15.0, "HISS": 16.0}}], "electron_capture": {"reaction": "F_O–F_O(+1) + e⁻ → F_O–F_O(0)", "centre": "attractive", "energy_released_eV": {"HSE06": 0.25, "DD-r²SCAN": 0.57, "HISS": 0.34}, "barrier_on_the_curves_eV": {"HSE06": 0.05, "DD-r²SCAN": 0.0, "HISS": 0.05}, "Marcus's_barrier_eV": {"HSE06": 0.06, "DD-r²SCAN": 0.01, "HISS": 0.06}, "absorbed_light_that_frees_the_carrier_eV": {"HSE06": 1.02, "DD-r²SCAN": 1.4, "HISS": 1.23}, "doubts_on_the_cross_section": "A value over 2.7e-14 cm² passes what s-wave scattering allows at 300 K, so it only shows that the capture is very fast.", "direct_multiphonon_cross_section_at_300_K_cm²": {"HSE06": 2.6e-13, "DD-r²SCAN": 1.1e-12, "HISS": 2.5e-13}, "its_range_among_the_hybrids_in_decades": 0.6, "in_HSE06": {"coupling_eV_per_u½Å": 0.072, "coupling_taken_at": "F_O–F_O(0)", "Sommerfeld_factor_at_300_K": 10.0, "coefficient_at_300_K_cm³_per_s": 2.4e-06, "cross_section_cm²": {"150 K": 4.7e-13, "450 K": 1.9e-13}, "its_activation_energy_near_300_K_eV": -0.02}}, "hole_capture": {"reaction": "F_O–F_O(0) + h⁺ → F_O–F_O(+1)", "centre": "neutral", "energy_released_eV": {"HSE06": 5.47, "DD-r²SCAN": 6.01, "HISS": 6.24}, "barrier_on_the_curves_eV": {"HSE06": "over 2.5", "DD-r²SCAN": "over 2.5", "HISS": "over 2.5"}, "Marcus's_barrier_eV": {"HSE06": "over 2.5", "DD-r²SCAN": "over 2.5", "HISS": "over 2.5"}, "emitted_light_eV": {"HSE06": 4.7, "DD-r²SCAN": 5.18, "HISS": 5.35}, "its_width_at_0_K_eV": {"HSE06": 0.48, "DD-r²SCAN": 0.49, "HISS": 0.5}, "doubts_on_the_cross_section": "In HSE06 the capture releases over three times its relaxation energy, where one vibration gives far too little, and other routes usually take over.", "direct_multiphonon_cross_section_at_300_K_cm²": {"HSE06": "under 1e-24", "DD-r²SCAN": "under 1e-24", "HISS": "under 1e-24"}, "in_HSE06": {"coupling_eV_per_u½Å": 0.0066, "coupling_taken_at": "F_O–F_O(0)", "Sommerfeld_factor_at_300_K": 1.0}}, "agreement_between_methods": {"the_level_lies": {"in the gap's upper half": "HSE06, DD-r²SCAN and HISS"}, "the_lower_barrier_on_the_curves_is": {"the electron's": "HSE06, DD-r²SCAN and HISS"}, "the_electron's_capture_is": {"not inverted": "HSE06, DD-r²SCAN and HISS"}, "the_hole's_capture_is": {"inverted": "HSE06, DD-r²SCAN and HISS"}, "range_of_λ_among_the_hybrids_as_percent_of_its_mean": 17}, "atoms_in_HSE06": {"orbital_that_takes_the_carrier": "By Löwdin's projections at x = 0.5 and one k-point, which can make like atoms differ, it has 27% on Hf4 (mostly d), 18% on Hf8 (mostly d) and 17% on Hf7 (mostly d), and 28% on the half of the atoms that is furthest from the defect.", "bonds_and_near_distances_that_change_most_Å_from_+1_to_0": ["Hf4–O8 2.188 → 2.276", "O10–Hf6 2.123 → 2.051", "O9–Hf7 2.146 → 2.212", "O12–Hf7 2.245 → 2.301", "Hf4–F2 2.206 → 2.256", "O11–Hf8 2.161 → 2.207"], "columns": "atom | place at x = 0, in Å from the defect's middle | move to x = 1, in Å | moments at x = 0 and 1, in μB | Bader charges likewise", "nearest_atoms": ["F1 | 0.20 0.41 -1.25 | -0.01 0.02 0.00 | 0.00 0.00 | -0.82 -0.82", "F2 | -0.20 -0.41 1.25 | -0.02 -0.01 0.00 | 0.01 0.00 | -0.82 -0.82", "Hf1 | 2.02 1.56 -1.06 | 0.00 0.00 0.01 | 0.01 0.00 | 2.77 2.77", "Hf2 | -1.08 -1.24 -0.67 | 0.00 0.01 0.00 | 0.02 0.00 | 2.78 2.77", "Hf3 | -1.50 1.16 2.02 | 0.01 -0.01 -0.01 | 0.00 0.00 | 2.79 2.79", "Hf4 | 1.61 -1.66 1.50 | 0.00 -0.07 -0.05 | 0.30 0.00 | 2.55 2.29", "Hf5 | -0.59 1.12 -3.33 | 0.00 0.00 0.00 | 0.00 0.00 | 2.78 2.77", "O1 | -2.46 0.03 0.35 | -0.01 0.01 0.00 | 0.00 0.00 | -1.41 -1.41", "O2 | -2.02 -0.07 -2.26 | 0.00 0.00 0.00 | 0.00 0.00 | -1.41 -1.41", "O3 | 0.72 -2.11 -0.36 | 0.00 0.04 -0.03 | 0.01 0.00 | -1.38 -1.37", "O4 | 1.15 2.13 -2.92 | 0.00 0.00 0.00 | 0.00 0.00 | -1.37 -1.37", "O5 | -0.68 0.38 3.81 | 0.00 0.00 0.00 | 0.00 0.00 | -1.36 -1.36", "O6 | 0.72 2.97 -0.36 | 0.01 0.01 0.00 | 0.00 0.00 | -1.36 -1.36", "O7 | 0.28 2.13 2.22 | 0.01 0.00 -0.01 | 0.00 0.00 | -1.36 -1.36", "O8 | 2.13 -0.09 2.93 | 0.01 0.00 0.01 | 0.01 0.00 | -1.41 -1.41", "O9 | 1.13 -3.00 -2.95 | -0.01 0.02 0.02 | 0.00 0.00 | -1.36 -1.36", "O10 | 3.21 -2.60 0.47 | 0.12 0.03 -0.03 | 0.06 0.00 | -1.45 -1.44", "Hf6 | 4.13 -1.07 -0.68 | 0.00 0.01 -0.01 | 0.04 0.00 | 2.76 2.73", "Hf7 | 1.90 -3.67 -1.06 | 0.01 0.00 0.08 | 0.13 0.00 | 2.71 2.54", "O11 | 4.43 -4.79 3.83 | -0.01 0.00 -0.01 | 0.00 0.00 | -1.36 -1.36", "Hf8 | 3.65 -4.11 1.94 | -0.06 0.02 -0.03 | 0.17 0.00 | 2.67 2.55", "O12 | 2.99 -5.21 -2.29 | 0.02 -0.01 0.00 | 0.00 0.00 | -1.41 -1.41"]}, "curves_in_HSE06": {"columns": "x | Q in u½Å | the cell's energy in eV above its own minimum, of F_O–F_O(+1) | of F_O–F_O(0). Brackets mark a point that the curve leaves out, as one charge's electrons are changing their state there or before it, and a dash one that wasn't obtained.", "points": ["-2.92 | -6.45 | (2.602) | –", "-2.61 | -5.77 | (1.891) | –", "-1.54 | -3.40 | (0.395) | (0.603)", "-0.56 | -1.23 | 0.099 | (0.352)", "0.00 | 0.00 | 0.000 | 0.237", "0.25 | 0.55 | 0.027 | 0.157", "0.50 | 1.10 | 0.114 | 0.080", "0.75 | 1.65 | 0.266 | 0.022", "1.00 | 2.21 | 0.487 | 0.000", "1.64 | 3.62 | 1.397 | 0.183", "2.15 | 4.73 | 2.464 | 0.624", "2.67 | 5.89 | 3.939 | 1.415", "3.22 | 7.09 | 5.839 | 2.612"]}, "host_crystal": {"primitive_cell_Å": ["5.1136 0.0000 -0.0068", "0.0000 5.1816 0.0000", "-0.8647 0.0000 5.2237"], "supercell_matrix": [[-1, 2, -1], [1, 2, 1], [2, -1, -1]], "nearest_image_Å": 12.4, "means_over_directions_in_r²SCAN": {"optical_permittivity": 4.55, "static_permittivity": 17.6, "mean_longitudinal_optical_phonon_meV": 83}, "masses_of_one_band_and_valley_in_HSE06": {"electron": {"density_of_states": 1.6, "harmonic_mean": 1.3}, "hole": {"density_of_states": 3.1, "harmonic_mean": 2.7}}}, "notes_on_the_results": {"notes_with_values_in_HSE06_unless_they_name_another_method": ["F_O–F_O(+1) is never the lowest charge (a negative U), by at least 0.16 eV: +2 and 0 are equal at 5.23 eV from the valence band's edge.", "This F_O–F_O(0) lies 0.40 eV above the lowest that was found at that charge, and so is metastable. The level between the two charges' lowest states is at 5.07 eV from the valence band's edge.", "At the other charge's structure F_O–F_O(0) has a lower electronic state than the one whose values are given: by 0.05 eV in HSE06 (net spin 0 μB), 0.07 eV in DD-r²SCAN (net spin 0 μB) and 0.07 eV in HISS (net spin 0 μB).", "In the search for starts this pair at +1 lay above its separated parts at every Fermi level, so there it isn't bound, and would last only while they can't move.", "In HSE06, DD-r²SCAN and HISS part of the carrier's orbital lies far from the defect's middle, so its values may depend on the cell's size.", "In r²SCAN a carrier spread over the cell on relaxing, so there are no values."]}, "run_times": ["HSE06 relaxation and search for lower electronic states in our DFT code, 4 runs (144 atoms): 33 to 46 s each on one H100.", "HSE06 in our DFT code: both charges' relaxations, the points of both curves, and the searches for lower electronic states (144 atoms): 258 s on one H100.", "HSE06 relaxation of the perfect supercell, and band edges in the primitive cell, in our DFT code (144 atoms): 19 s on one H200.", "HSE06 electron–phonon couplings with the band edges in our DFT code (144 atoms): 67 s on one H100.", "DD-r²SCAN in our DFT code: both charges' relaxations, the points of both curves, and the searches for lower electronic states (144 atoms): 376 s on one H100.", "DD-r²SCAN relaxation of the perfect supercell, and band edges in the primitive cell, in our DFT code (144 atoms): 26 s on one H200.", "HISS in our DFT code: both charges' relaxations, the points of both curves, and the searches for lower electronic states (144 atoms): 332 s on one H100.", "HISS relaxation of the perfect supercell, and band edges in the primitive cell, in our DFT code (144 atoms): 49 s on one H200.", "r²SCAN in our DFT code: both charges' relaxations, the points of both curves, and the searches for lower electronic states (144 atoms): 1,591 s on 32 vCPUs (AMD EPYC 9755).", "r²SCAN relaxation of the perfect supercell, and band edges in the primitive cell, in our DFT code (144 atoms): 21 s on 32 vCPUs (AMD EPYC)."]}